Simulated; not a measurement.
{"formula": "Mn6CoIr", "space_group": "Amm2", "property": "magnetocrystalline anisotropy and orbital moments", "method": {"name": "r²SCAN with spin–orbit coupling, in the projected form, by second variation, summed by tetrahedra, without the spins' canting", "program": "dft", "known_error": "On 20 ferromagnetic metals in our tests, given their measured structures and orders, it had the measured easy direction for 16 and the anisotropy constant within a factor of two for 10, but another order can reverse its sign. r²SCAN has no unique form for spins that can tilt. On 60 random magnets with small cells, in the DFT code but with smearing, older PAW data and coarser k-meshes, the spin–orbit part in its multicollinear form, which we trust less, differed from the projected form's by a median of 21%, and had the other sign for 6."}, "notes": ["The anisotropy field is 2K/M, the magnetic hardness is √(K/μ₀M²), and the bound on the energy product is for a coercivity as large as that field.", "With so heavy an element, second variation can be a third off a self-consistent result.", "The remaining notes are on the crystal's structure and ground state.", "r²SCAN puts the magnetic metals Cr, Fe and Co too low in energy beside many of their compounds, so one that has been made can seem unstable, most of all where that element is among its competing phases.", "r²SCAN can give a metal moments that are too large, or that the real one lacks, and can choose the wrong order.", "r²SCAN's large moments on Mn made several metals' volumes over 5% too large in our tests."], "caution": "Some of these results are doubtful; see the notes after them.", "structure": {"cell": {"a": 4.354, "b": 5.634, "c": 8.869}, "sites": [["Mn", "2a", 0, 0, 0], ["Mn", "2b", 0.5, 0, 0.3161], ["Mn", "4d", 0, 0.2411, 0.2645], ["Mn", "4e", 0.5, 0.2493, 0.5538], ["Co", "2a", 0, 0, 0.5257], ["Ir", "2b", 0.5, 0, 0.7992]], "relaxed_in": "r²SCAN", "starting_structure": "a calculated one from the Open Quantum Materials Database"}, "values": {"anisotropy_constant_MJ_per_m3": 1.51, "anisotropy_energy_meV_per_magnetic_atom": 0.15, "easy_axis": "a", "hard_axis": "b", "direction_is_clear_of_the_k_point_error": true, "anisotropy_field_T": 4.1, "magnetic_hardness_parameter": 1.48, "bound_on_the_energy_product_kJ_per_m3": 172, "spin_magnetisation_T": 0.93, "orbital_moments_μB": {"spins along a": {"Mn3": 0.012, "Mn1": 0.012, "Mn4": 0.022, "Mn2": 0.022, "Co": 0.054, "Ir": 0.024}, "spins along c": {"Mn3": 0.023, "Mn1": 0.024, "Mn4": 0.013, "Mn2": 0.016, "Co": 0.05, "Ir": 0.026}}}, "ground_state": {"method": "r²SCAN", "program": "dft", "energy_above_hull_meV_per_atom": 46, "magnetic_order": "ferrimagnetic", "kind_of_order_is_decided_in_this_method": false}, "notes_on_the_results": {"notes": ["In the calculated order, spins are opposed in all of the Mn2–Mn4 pairs at 2.53 Å and in all of the Mn1–Mn3 pairs at 2.55 Å. An element's sites are numbered as they come in the structure. The real crystal's pattern can be another.", "Spin–orbit coupling is added to the collinear state by second variation. In r²SCAN the spin moments within atomic spheres are Mn3 3.57, Mn1 −3.72, Mn4 3.54, Mn2 −3.64, Co 1.63, Ir 0.34 μB. The magnetic atoms are taken to be those of Mn3, Mn1, Mn4, Mn2 and Co.", "The easiest direction is a. Spins along c cost 0.147 meV per magnetic atom more, and along b, the hardest, 0.333. The barrier between the first two is K = 1.51 MJ/m³, to within about 0.10 from the k-points and how they are summed.", "In meV per magnetic atom, the energy along c less that along a is made of +0.115 from spin–orbit coupling in second variation with smearing, +0.020 from removing the smearing and +0.011 from the dipolar fields between the atoms (without a sample's shape). Half the change in each element's spin–orbit energy is Mn −0.023, Co +0.004, Ir +0.104. That splits what two elements cause together equally between them, and would add up to the first part if second order were exact.", "Orbital moments are means over a site's atoms, projected on orthogonalised (Löwdin) atomic orbitals, in second variation, and positive where parallel to the atom's spin.", "The dipolar part is summed over the spin density of the run without spin–orbit coupling. It leaves out each atom's field on itself, taking an atom to be all the points that lie nearest to it. With touching spheres as the atoms, it would be +0.012 meV per magnetic atom, in place of +0.011.", "In its projected form, r²SCAN sees the spin density only along the direction that is being tested, so a tilt of the spins away from that direction has no exchange field. Symmetry lets the spins cant when they lie along some of these directions. The projected form leaves out the energy of that canting, which can exceed the whole anisotropy, and reverse its sign.", "The finest k-mesh has 11,907 points. The directions' energies are summed on it by tetrahedra, which have no smearing but converge more slowly with the k-mesh. The density, the spin and orbital moments and the elements' shares have a Gaussian smearing of 0.1 eV. The PAW data and the cutoff, of 627 eV, are the defaults of the DFT code.", "The anisotropy is for 0 K, and includes the dipolar energy. We haven't tested the orbital moments against measurements. The anisotropy belongs to the distorted crystal, and can be quite different in space group P-6m2, with which the relaxation began.", "The remaining notes are on the crystal's structure and ground state.", "The crystal's relaxation began in space group P-6m2 with 8 atoms in the primitive cell, and didn't keep that symmetry.", "The magnetic order is undecided, since the runs disagree on how the lowest states rank.", "A non-collinear magnetic order, of which none was calculated, is likely to be lower."]}, "run_times": {"this_property": ["r²SCAN single point (8 atoms, 441 k-points, spin-polarised): 52 s on 4 vCPUs (Intel Xeon).", "NumPy and SciPy, dipolar sum over the spin density: 4 s on 4 vCPUs (Intel Xeon).", "r²SCAN single point with force-theorem magnetic anisotropy, continued from the converged state, 2 runs (8 atoms, 441 k-points, spin-polarised): 8.8 min (3,528-point k-mesh for the non-self-consistent bands) and 24 min (11,907-point k-mesh for the non-self-consistent bands) on 4 vCPUs (Intel Xeon).", "Together these used 2.2 vCPU-hours."]}}